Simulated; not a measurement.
{"material": "amorphous SiO₂/largely crystalline HfO₂ with an oxide layer of Zr", "family": "dipole layers between amorphous silica and largely crystalline hafnia", "design": {"dopant": "Zr", "codopant": null, "share": 50}, "added_cations_1e14_per_cm2": {"Zr": 7.26}, "method": "Learned potentials made this structure. NEP89 quenched the two films, and PET-MAD relaxed them, and then, with every mass set to 25 u, melted the middle of the stack at 5000 K, held it at 3200 K for 4.5 ps, cooled it to 1400 K in 9 ps and then to 100 K, and relaxed it. r²SCAN at 500 eV (PAW, Γ point, dipole correction) then relaxed it for up to 12 steps, towards 0.12 eV/Å. Atoms tagged 0 stayed where the potentials put them, and those tagged 2 moved as one body. The undoped stacks' and crystalline oxides' values were calculated beforehand in the DFT code, with the same PAW files. A threshold shift is the vacuum step of a blank, which is the same stack with a layer of HfO₂, less this stack's.", "check_against_measurements": "This method missed its check: for six elements, differences between mean shifts were 0.32 V off, where 0.25 was allowed and predicting no change gives 0.44. That supports a large change's direction, and not its size. The other quantities are unchecked. No measured shift was compared for Zr.", "limits": "There is no silicon channel, gate metal or fixed charge, and the layer was put at the interface by hand. The potentials have no explicit long-range electrostatics. PET-MAD's energies favour large dipoles more than r²SCAN's do, so it probably exaggerates differences between layers. The slab's free faces can set its gap. The melt's height is fixed by an assumed volume for each oxide, which the added thickness mostly repeats.", "note": "This is one small glass. Its step scatters from glass to glass by 0.6 to 1.2 V, depending on the layer, so only the mean of many is a prediction. A state's shares are as the DFT code divides it among the atoms, and another division would give other shares.", "zero_of_the_shifts": "The blank only adds HfO₂ to HfO₂, which should shift nothing, yet its vacuum step lies 0.26 ± 0.05 V from that of the stack with no layer, for an unknown cause. So the zero of these shifts is unsure by about that much, and those from the blank were mostly more negative than the measured ones. This layer's mean shift is negative from the blank and positive from the stack with no layer, so the calculation doesn't show which way it moves a threshold.", "threshold_shift_of_all_cells_V": {"mean": -0.075, "standard_error": 0.065, "cells": 125, "mean_from_the_stack_with_no_layer": 0.199}, "r2SCAN": {"vacuum_step_hafnia_less_silica_eV": -2.285, "slab_gap_eV": 3.827, "highest_filled_state_shares": {"O": 0.94, "Si": 0.02, "Hf": 0.02, "Zr": 0.03}, "lowest_empty_state_shares": {"O": 0.4, "Si": 0.0, "Hf": 0.6, "Zr": 0.0}, "threshold_shift_V": 1.738, "largest_force_left_eV_per_angstrom": 0.099, "dopants": {"Zr": {"effective_coordination_number": 4.91, "oxygen_bond_angstrom": 2.065, "share_of_its_oxygens_on_Si": 0.38, "share_of_its_oxygens_on_Hf": 0.42}}, "Si_O_Si_bridges": 42, "oxygens_on_one_Si": 12, "O_O_bonds": 0}, "structure_from_the_learned_potentials": {"cell_angstrom": [10.5, 10.5, 29.0], "elements": "O O Si Si O O O O O Si O O O Si Si Si O O Si O Si O O Si O Si O Si O O O O O O O Si Si O Si O Si Si Si O O O Si Si O Si O O O O Si O O Si O O O O O O Si O O O O O Si O Hf O O O O Hf Hf Hf O O O O O Hf O Hf O Hf O O O O Hf Hf O O Hf O O O Hf Hf Hf O O O O Hf O O Hf O O Hf Hf O O O O O O O O Hf O Hf O O O O Hf O O O Hf Hf O Hf O O Hf O Zr Zr O O Zr O O O Zr O Zr O Zr Zr O Zr O O O O O O O O", "tags": "010111000101001111101011001110110110000000100001010000011011101101010011221212221111212121112222121211121222112221121122122111121112122122211212111111111111111111111111", "positions_angstrom": [[4.548, 9.423, 6.129], [9.836, 3.457, 9.199], [1.286, 8.733, 8.738], [0.658, 2.598, 9.574], [4.6, 9.716, 12.738], [3.261, 0.691, 10.17], [8.358, 1.677, 8.299], [8.595, 7.397, 7.592], [8.01, 4.345, 7.404], [4.456, 6.301, 10.157], [7.079, 8.586, 5.639], [0.662, 1.492, 10.749], [4.397, 6.359, 8.516], [4.321, 5.8, 7.019], [5.202, 8.3, 12.198], [6.409, 8.849, 16.255], [8.832, 8.379, 10.223], [9.174, 4.036, 11.895], [9.485, 5.522, 11.333], [0.946, 1.65, 8.281], [9.344, 7.275, 9.075], [2.76, 8.645, 8.05], [5.866, 1.194, 9.497], [5.409, 3.82, 11.534], [8.089, 6.135, 5.413], [7.242, 4.876, 6.06], [6.817, 8.426, 12.076], [4.331, 1.74, 9.599], [4.695, 7.18, 13.264], [6.336, 0.711, 5.157], [4.723, 7.806, 10.708], [3.048, 5.801, 10.75], [6.229, 2.314, 7.196], [2.893, 1.853, 14.579], [2.182, 4.021, 12.615], [0.662, 1.818, 6.67], [0.393, 9.435, 6.063], [3.767, 2.085, 8.131], [6.037, 2.273, 5.599], [2.039, 2.406, 6.094], [8.977, 3.139, 7.868], [6.831, 1.205, 8.197], [1.818, 0.343, 10.809], [0.237, 0.528, 5.764], [6.647, 10.227, 7.576], [4.456, 2.57, 5.458], [3.451, 2.866, 6.714], [8.396, 8.215, 11.822], [1.895, 8.942, 5.621], [1.91, 4.768, 11.213], [9.952, 2.892, 6.585], [6.951, 3.549, 5.087], [3.434, 4.455, 6.996], [9.718, 8.455, 5.47], [8.378, 7.651, 6.005], [4.383, 3.001, 10.587], [1.744, 3.713, 9.974], [3.227, 8.516, 6.476], [9.077, 9.278, 12.884], [0.58, 5.667, 11.398], [2.017, 0.071, 12.348], [3.613, 6.975, 6.149], [6.815, 3.002, 11.593], [5.582, 5.27, 10.773], [6.135, 9.835, 6.079], [8.984, 5.866, 9.806], [0.512, 7.299, 8.915], [8.829, 6.698, 12.263], [0.296, 9.447, 7.676], [5.799, 5.492, 6.453], [8.014, 3.204, 12.677], [1.303, 9.48, 10.134], [1.578, 0.107, 22.383], [5.413, 8.862, 21.904], [6.716, 7.224, 20.318], [0.21, 0.111, 23.856], [1.349, 7.167, 20.285], [9.415, 1.857, 23.483], [1.577, 7.107, 22.382], [9.415, 8.856, 23.486], [3.815, 1.56, 18.914], [2.429, 3.493, 16.497], [3.657, 9.142, 19.347], [8.844, 8.725, 18.15], [5.458, 7.11, 23.862], [8.755, 6.791, 17.451], [8.27, 0.107, 23.911], [5.849, 5.442, 19.712], [2.69, 1.857, 22.099], [0.201, 5.242, 19.727], [4.569, 6.832, 19.027], [6.893, 1.701, 18.312], [0.211, 7.11, 23.856], [8.27, 3.608, 23.91], [4.162, 8.856, 23.487], [6.827, 7.108, 22.388], [9.477, 6.838, 19.502], [0.163, 5.363, 21.899], [2.483, 0.091, 18.609], [7.938, 1.858, 22.1], [7.26, 5.468, 18.287], [0.07, 3.22, 15.259], [8.05, 3.477, 18.279], [1.578, 3.608, 22.382], [5.599, 8.777, 19.681], [8.269, 7.106, 23.913], [5.458, 0.109, 23.861], [7.939, 5.358, 22.099], [8.875, 5.635, 15.61], [5.575, 1.947, 19.75], [7.941, 8.857, 22.1], [5.459, 3.609, 23.862], [4.162, 5.357, 23.488], [2.082, 5.637, 14.849], [4.534, 3.961, 19.146], [4.163, 1.856, 23.489], [8.323, 0.16, 17.751], [4.977, 8.755, 15.558], [0.163, 8.862, 21.9], [5.412, 5.362, 21.905], [1.491, 3.486, 20.191], [0.21, 3.609, 23.854], [3.017, 3.608, 23.91], [9.915, 0.014, 16.429], [1.312, 0.195, 20.264], [10.44, 1.848, 19.745], [6.788, 3.584, 20.198], [6.827, 0.106, 22.389], [6.282, 0.087, 20.289], [1.342, 1.836, 18.168], [0.015, 7.27, 16.438], [3.018, 0.107, 23.911], [2.668, 7.308, 18.692], [0.163, 1.862, 21.897], [2.691, 8.858, 22.096], [9.273, 0.115, 19.698], [9.414, 5.357, 23.484], [6.826, 3.608, 22.388], [5.411, 1.863, 21.904], [2.723, 3.475, 18.475], [1.142, 8.927, 18.332], [3.017, 7.107, 23.909], [10.219, 8.752, 19.764], [2.69, 5.358, 22.098], [3.754, 7.08, 15.026], [0.321, 5.09, 15.847], [9.347, 1.976, 17.954], [7.406, 4.229, 13.757], [3.255, 3.918, 14.273], [1.93, 5.392, 18.488], [2.298, 8.578, 14.462], [4.795, 3.876, 13.028], [9.14, 0.157, 14.278], [6.307, 9.364, 17.847], [1.076, 8.946, 16.075], [4.748, 5.307, 15.391], [1.22, 1.753, 15.935], [3.089, 10.361, 13.869], [9.9, 4.88, 17.787], [6.882, 5.071, 15.383], [8.529, 1.806, 13.365], [9.427, 3.623, 19.96], [0.686, 0.205, 14.518], [2.716, 7.651, 16.78], [7.086, 7.349, 16.275], [2.399, 0.003, 16.583], [7.515, 9.993, 15.723], [7.192, 3.542, 16.475]]}, "structure_after_r2SCAN": {"cell_angstrom": [10.5, 10.5, 29.0], "elements": "O O Si Si O O O O O Si O O O Si Si Si O O Si O Si O O Si O Si O Si O O O O O O O Si Si O Si O Si Si Si O O O Si Si O Si O O O O Si O O Si O O O O O O Si O O O O O Si O Hf O O O O Hf Hf Hf O O O O O Hf O Hf O Hf O O O O Hf Hf O O Hf O O O Hf Hf Hf O O O O Hf O O Hf O O Hf Hf O O O O O O O O Hf O Hf O O O O Hf O O O Hf Hf O Hf O O Hf O Zr Zr O O Zr O O O Zr O Zr O Zr Zr O Zr O O O O O O O O", "tags": "010111000101001111101011001110110110000000100001010000011011101101010011221212221111212121112222121211121222112221121122122111121112122122211212111111111111111111111111", "positions_angstrom": [[4.548, 9.423, 6.129], [9.848, 3.464, 9.192], [1.286, 8.733, 8.738], [0.682, 2.627, 9.563], [4.746, 9.831, 12.592], [3.287, 0.754, 10.189], [8.358, 1.677, 8.299], [8.595, 7.397, 7.592], [8.01, 4.345, 7.404], [4.537, 6.347, 10.132], [7.079, 8.586, 5.639], [0.697, 1.528, 10.752], [4.397, 6.359, 8.516], [4.321, 5.8, 7.019], [5.341, 8.402, 12.084], [6.67, 8.988, 16.145], [8.9, 8.433, 10.175], [9.301, 4.103, 11.859], [9.577, 5.597, 11.307], [0.946, 1.65, 8.281], [9.358, 7.292, 9.05], [2.76, 8.645, 8.05], [5.88, 1.198, 9.504], [5.531, 3.882, 11.447], [8.089, 6.135, 5.413], [7.242, 4.876, 6.06], [6.953, 8.53, 12.027], [4.361, 1.778, 9.589], [4.862, 7.277, 13.153], [6.336, 0.711, 5.157], [4.845, 7.867, 10.621], [3.149, 5.845, 10.768], [6.229, 2.314, 7.196], [3.068, 1.949, 14.43], [2.269, 4.081, 12.589], [0.662, 1.818, 6.67], [0.393, 9.435, 6.063], [3.767, 2.085, 8.131], [6.037, 2.273, 5.599], [2.039, 2.406, 6.094], [8.977, 3.139, 7.868], [6.831, 1.205, 8.197], [1.843, 0.367, 10.784], [0.237, 0.528, 5.764], [6.647, 10.227, 7.576], [4.456, 2.57, 5.458], [3.451, 2.866, 6.714], [8.522, 8.292, 11.775], [1.895, 8.942, 5.621], [1.982, 4.823, 11.183], [9.952, 2.892, 6.585], [6.951, 3.549, 5.087], [3.434, 4.455, 6.996], [9.718, 8.455, 5.47], [8.378, 7.651, 6.005], [4.468, 3.072, 10.536], [1.766, 3.754, 9.962], [3.227, 8.516, 6.476], [9.246, 9.361, 12.807], [0.672, 5.754, 11.365], [2.07, 0.028, 12.305], [3.613, 6.975, 6.149], [6.938, 3.059, 11.515], [5.7, 5.334, 10.707], [6.135, 9.835, 6.079], [9.005, 5.896, 9.805], [0.512, 7.299, 8.915], [8.933, 6.778, 12.243], [0.296, 9.447, 7.676], [5.799, 5.492, 6.453], [8.13, 3.27, 12.604], [1.318, 9.509, 10.114], [1.949, 0.25, 22.258], [5.784, 9.004, 21.779], [7.054, 7.369, 20.202], [0.581, 0.254, 23.731], [1.703, 7.301, 20.173], [9.786, 2.0, 23.358], [1.948, 7.25, 22.257], [9.786, 8.999, 23.361], [4.158, 1.689, 18.771], [2.772, 3.559, 16.378], [3.985, 9.278, 19.227], [9.105, 8.85, 18.106], [5.829, 7.253, 23.737], [9.032, 6.941, 17.364], [8.641, 0.25, 23.786], [6.179, 5.582, 19.602], [3.061, 2.0, 21.974], [0.548, 5.371, 19.592], [4.904, 6.967, 18.922], [7.216, 1.846, 18.199], [0.582, 7.253, 23.731], [8.641, 3.751, 23.785], [4.533, 8.999, 23.362], [7.198, 7.25, 22.263], [9.834, 6.964, 19.4], [0.534, 5.506, 21.774], [2.82, 0.222, 18.474], [8.309, 2.001, 21.975], [7.601, 5.614, 18.213], [0.332, 3.35, 15.191], [8.38, 3.618, 18.162], [1.949, 3.75, 22.257], [5.922, 8.921, 19.568], [8.64, 7.25, 23.788], [5.829, 0.252, 23.736], [8.31, 5.501, 21.974], [9.118, 5.793, 15.502], [5.906, 2.093, 19.623], [8.312, 9.0, 21.975], [5.83, 3.752, 23.737], [4.533, 5.5, 23.363], [2.33, 5.761, 14.795], [4.883, 4.084, 19.029], [4.534, 1.999, 23.364], [8.613, 0.283, 17.677], [5.248, 8.867, 15.438], [0.534, 9.005, 21.774], [5.783, 5.505, 21.78], [1.855, 3.622, 20.073], [0.581, 3.752, 23.729], [3.388, 3.751, 23.785], [10.186, 0.093, 16.38], [1.677, 0.345, 20.15], [10.783, 1.984, 19.625], [7.132, 3.721, 20.086], [7.198, 0.249, 22.264], [6.65, 0.226, 20.164], [1.663, 1.964, 18.057], [0.291, 7.399, 16.369], [3.389, 0.25, 23.786], [3.005, 7.436, 18.575], [0.534, 2.005, 21.772], [3.062, 9.001, 21.971], [9.626, 0.258, 19.587], [9.785, 5.5, 23.359], [7.197, 3.751, 22.263], [5.782, 2.006, 21.779], [3.073, 3.593, 18.339], [1.454, 9.061, 18.235], [3.388, 7.25, 23.784], [10.551, 8.881, 19.658], [3.061, 5.501, 21.973], [3.986, 7.19, 14.925], [0.546, 5.24, 15.719], [9.672, 2.113, 17.837], [7.53, 4.292, 13.692], [3.432, 4.009, 14.184], [2.267, 5.513, 18.357], [2.507, 8.685, 14.383], [4.951, 3.964, 12.949], [9.352, 0.253, 14.175], [6.582, 9.523, 17.73], [1.326, 9.08, 15.993], [4.996, 5.442, 15.311], [1.457, 1.87, 15.844], [3.262, 10.466, 13.749], [10.2, 5.02, 17.67], [7.106, 5.23, 15.293], [8.67, 1.88, 13.287], [9.786, 3.76, 19.853], [0.894, 0.34, 14.45], [3.006, 7.793, 16.688], [7.354, 7.493, 16.206], [2.678, 0.127, 16.462], [7.78, 10.122, 15.614], [7.472, 3.722, 16.409]]}, "run_times": ["melt and quench of 2 cells with the learned potential PET-MAD, 64 runs (168 atoms): 2,068 to 5,684 s each on 4 vCPUs (AMD EPYC, Intel Xeon).", "r²SCAN relaxation, 127 runs (168 atoms): 86 to 1,013 s each on 16 vCPUs (AMD EPYC, Intel Xeon).", "HSE06 single point, 4 runs (168 atoms): 453 to 601 s each on 16 vCPUs (AMD EPYC)."]}